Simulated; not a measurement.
{"formula": "Hg2SeS", "space_group": "I-42d", "property": "lattice thermal conductivity", "of": {"temperature_K": 300}, "method": {"name": "the phonons' Boltzmann equation with three-phonon, four-phonon and isotope scattering but none by electrons, and wave-like tunnelling between branches, on forces from r²SCAN+rVV10", "program": "The DFT code, phono3py 4.13 and FourPhonon 1.3, with our own scripts for the force constants", "known_error": "In our tests near 300 K, some in PBEsol, crystals that were too anharmonic for this method or had imaginary modes came out at 0.3 to 4 times the measured value."}, "notes": ["Se and S are ordered here on sites with like surroundings, over which a real sample may mix them at random. The conductivity is the ordered model's. Scattering by disorder is left out, so the disordered alloy's may be several times lower, above all where it mixes unlike masses.", "The supercells' electrons are smeared by 0.2 eV, which weakens any anomaly that comes from the Fermi surface.", "Wavevectors q are in the reciprocal axes of the conventional cell.", "The values leave out spin–orbit coupling."], "caution": "Some of these results are doubtful; see the notes after them.", "structure": {"cell": {"a": 6.021, "c": 12.019}, "sites": [["Hg", "8d", 0.2647, 0.25, 0.125], ["Se", "4a", 0, 0, 0], ["S", "4b", 0, 0, 0.5]], "relaxed_in": "r²SCAN+rVV10", "starting_structure": "a calculated one from the Alexandria database"}, "values": {"conductivity_W_per_m_K": null}, "ground_state": {"method": "r²SCAN+rVV10", "program": "dft", "energy_above_hull_meV_per_atom": 35, "magnetic_order": "none"}, "notes_on_the_results": {"notes": ["The conductivity isn't settled, since at 300 K the calculated widths of its phonons are on average 22.7% of their frequencies, counting none as over 100%, and we trust this perturbation theory only up to 8%. Without four-phonon scattering, whose calculated rates are unsure once they are so high, the mean width would be 6.3%. The fitted force constants give no imaginary phonon.", "The solution itself came to 0.33 W/(m K), as a mean over directions. That and the figures below may be far off, and count as no values. In our tests, crystals that were too anharmonic mostly came out at 0.4 to 0.9 times their measured conductivities, but CuI at 4 times. The force constants were fitted to the forces in 140 randomly displaced supercells, without the long-range forces of Born charges, which need a gap.", "By direction, the solution came to 0.34 W/(m K) in the plane of a and b, and 0.32 along c.", "In r²SCAN+rVV10 the crystal has no gap, or one of under 0.1 eV. Heat that electrons carry, which is most of a good metal's, is left out, and so is their scattering of phonons. In our test, InAs, InSb and black phosphorus, whose calculated gaps are under 0.1 eV, came within 13% of their measured conductivities. Cu, TiC and θ-TaN came within 15% of the lattice's part in published calculations that have that scattering, but W was 4 times as high. Al was about 2 to 3.5 times as high as published even without it. TiN, HfN, TaC and NbC, which were checked for their high values, were 4 to 9 times as high as published lattice parts.", "The heat capacity is 1.46 MJ/(m³ K). In displacements as large as classical thermal motion's, the cubic forces are 28% of the harmonic ones. The strongest bonds set that figure, which says little of a loosely held atom. Over all the modes, most of which carry little heat, the phonons' widths are on average 22.7% of their frequencies, and would be 6.3% without four-phonon scattering. Four-phonon collisions make 56% of the scattering of those that carry the heat.", "Half of the heat is carried by phonons below 61 cm⁻¹, and nine tenths below 89, in a spectrum that reaches 268 and whose widest gap runs from 175 to 230. Half is carried by free paths of over 2.4 nm, in modes that hold 2.4% of the heat capacity. Half is carried by phonons that are faster than 1.4 km/s, and half by those that live longer than 1.7 ps. These medians follow whichever modes still carry the heat, so more scattering can raise them.", "By frequency, in steps of 20 cm⁻¹ from zero, the shares of the heat are 17, 10, 20, 27, 20, 0, 0 and 3%, with 2% above 160. By branch, counted from the lowest at each wavevector, the first 6 carry 10, 3, 2, 1, 3 and 2%, and the other 18 together 79%.", "These are the 8 modes with the largest shares of the heat on this mesh of 1,210 wavevectors, each with its number of equivalent wavevectors, its frequency, speed and lifetime, and their joint share: branch 1 at q = (1/11, 0, 0), ×4, 7 cm⁻¹, 1.4 km/s, 40 ps, 5.3%; branch 9 at q = (3/11, 2/11, 1/5), ×16, 55 cm⁻¹, 2.3 km/s, 2.0 ps, 1.7%; branch 9 at q = (2/11, 1/11, 2/5), ×16, 48 cm⁻¹, 2.6 km/s, 1.5 ps, 1.6%; branch 9 at q = (3/11, 1/11, 1/5), ×16, 49 cm⁻¹, 2.5 km/s, 1.6 ps, 1.5%; branch 9 at q = (3/11, 1/11, 2/5), ×16, 56 cm⁻¹, 2.3 km/s, 1.6 ps, 1.3%; branch 1 at q = (1/11, 1/11, 1/5), ×8, 9 cm⁻¹, 0.97 km/s, 14 ps, 1.3%; branch 9 at q = (2/11, 1/11, 3/5), ×16, 57 cm⁻¹, 2.2 km/s, 1.6 ps, 1.2%; branch 9 at q = (3/11, 2/11, 2/5), ×16, 61 cm⁻¹, 2.2 km/s, 1.6 ps, 1.2%. The modes nearest Γ also stand for the longer waves that the mesh misses, so their shares, and those of the lowest frequencies, depend on the mesh. The four-phonon rates are sampled at random, so the lifetime and share of a mode that is scattered mostly that way can be far off.", "It would be the same with one isotope of each element, and the same by relaxation times. Tunnelling between modes gives 47% of it, or 0.16 W/(m K), which is left out of the shares of the heat above. Our own correction for the longest sound waves, which phono3py's mesh samples poorly, gives 2% of the conductivity. In grains of 100 nm, whose walls scatter every phonon, it is 0.32 W/(m K), or 97% as much. Of the heat in those grains, tunnelling aside, half is carried below 62 cm⁻¹ and nine tenths below 89, and the lowest three branches carry 12%. With the bulk crystal's tunnelling, the conductivity within such a grain is 0.33 W/(m K) along a, 0.33 along b and 0.31 along c. Tunnelling isn't calculated again for the mean values with one isotope of each element and in grains, but is held at 0.16 W/(m K). No value is given without four-phonon scattering, since it came out over three times as high or unphysical, as can happen where a mode has almost no three-phonon decay on the mesh.", "By the fitted force constants, the lowest optical mode at Γ is 9 cm⁻¹, moving the atoms mostly perpendicular to c, with 89% of its kinetic energy on Hg; and the lowest mode of the waves that double the cell, at the zone-boundary point q = (0, 0, 1), is 11 cm⁻¹, with 89% of its kinetic energy on Hg. Under 40 cm⁻¹ the fit can be off by tens of cm⁻¹, and can hide a weak instability.", "At 300 K its phonons are strongly damped. Heat then also shifts their frequencies, which is left out, and can change the value by a third or more.", "Its harmonic spectrum, by frozen waves, leaves it unsettled whether any mode is imaginary.", "The remaining notes are on the crystal's structure and ground state.", "The ground state's bands, in r²SCAN+rVV10, touch or overlap only slightly, and that functional can close a real gap."]}, "run_times": {"this_property": ["Drawing of randomly displaced supercells: 1 s on 4 vCPUs (AMD EPYC).", "r²SCAN+rVV10 single point, 144 runs: from 17 s (24 atoms, 36 k-points) to 85 s (40 atoms, 60 k-points) on 16 vCPUs, summing to 83 min.", "phono3py and FourPhonon, phonon Boltzmann transport with three-phonon scattering and randomly sampled four-phonon processes, after a fit of force constants to given forces (8 atoms, 1,210 three-phonon q-points): 3.5 min on 16 vCPUs (AMD EPYC).", "Together these used 23 vCPU-hours."]}}